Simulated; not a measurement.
{"formula": "AgOsCl2F6", "space_group": "Cmmm", "property": "relaxed structure and formation energy", "method": {"name": "r²SCAN+rVV10", "program": "dft", "known_error": "On layered crystals in our tests, it missed measured formation enthalpies by 0.08 eV per atom and volumes by 1.9% on average; but in 131 F-rich crystals, r²SCAN+rVV10, mostly without a U, made every volume smaller than the measured one, by 6% on average. Its competing phases and elements may have used any of our builds. Put on one zero, their energies agreed within 0.13 meV per atom in nine of ten, but about one magnetic run in fifty ended in another state."}, "notes": ["The values with spin–orbit coupling rest on a further run, with no atom moved and the spins started along c. All the others leave it out.", "The hull is built from a list of measured and predicted phases of these elements, in the same method. Most of those were relaxed by a learned potential and then loosely by DFT, which in a few left the potential's cell as it was.", "In our tests the cohesive energies of 22 transition metals missed by 0.4 eV per atom on average, and a compound carries its elements' errors in proportion.", "A label such as F1 counts that element's sites, in the structure's order.", "The formation energy is relative to fcc Ag, hcp Os, Cl₂ molecules and F₂ molecules.", "Our list of phases has no other structure of this formula, so none was compared.", "Without a U, the gap in r²SCAN+rVV10 of a compound with moments on an open d shell can be several times too narrow.", "With spin–orbit coupling a gap in r²SCAN+rVV10 is usually too narrow, so it needn't be nearer the real one than the gap without.", "The magnetic orders were compared without spin–orbit coupling, which is strong on Os, and can change which is lowest.", "r²SCAN+rVV10 can choose the wrong magnetic order, or give one to a crystal that really has none."], "caution": "Some of these results are doubtful; see the notes after them.", "values": {"formation_energy_eV_per_atom": -1.476, "energy_above_hull_meV_per_atom": 47, "cohesive_energy_eV_per_atom": 3.45, "band_gap_eV": 1.69, "gap_is_direct": false, "least_direct_gap_eV": 1.99, "density_g_per_cm3": 4.2, "volume_Å3_per_atom": 19.07, "magnetic_order": "ferromagnetic", "kind_of_order_is_decided_in_this_method": false, "net_moment_μB_per_formula_unit": 3.0, "formation_energy_with_spin_orbit_eV_per_atom": -1.477, "band_gap_with_spin_orbit_eV": 1.42, "dimensions_of_bonding": 2, "is_polar": false, "nearest_neighbours_Å": {"Os–F": 1.88, "Cl–Cl": 2.0, "Ag–F": 2.3}, "neighbours": {"Ag": "6 F (2 at 2.30 and 4 at 2.61 Å, the nearest two 180° apart)", "Os": "6 F (4 at 1.88 and 2 at 1.89 Å) [OsF₆ octahedron, angles 87 to 93°]", "Cl": "1 Cl at 2.00 Å", "F1": "1 Os at 1.89 Å and 1 Ag at 2.30 Å (Os–F–Ag 180°)", "F2": "1 Os at 1.88 Å and 1 Ag at 2.61 Å (Os–F–Ag 107°)"}, "shortest_distances_of_other_pairs_Å": {"Ag–Os": 3.63}, "lowest_mixture_of_other_formulas": [{"formula": "AgOsF6", "space_group": "P-1", "share_of_atoms": 0.8, "formation_energy_eV_per_atom": -1.853, "structure_is_by_analogy": true}, {"formula": "Cl2", "space_group": "Cmce", "share_of_atoms": 0.2, "formation_energy_eV_per_atom": -0.207, "structure_is_from": "the Materials Project"}], "energy_above_that_mixture_meV_per_atom": 47}, "structure": {"cell": {"a": 7.266, "b": 8.396, "c": 6.253}, "sites": [["Ag", "2a", 0, 0, 0], ["Os", "2b", 0.5, 0, 0], ["Cl", "4j", 0, 0.1191, 0.5], ["F", "4i", 0, 0.2743, 0], ["F", "8o", 0.3115, 0, 0.2069]], "relaxed_in": "r²SCAN+rVV10", "before_relaxation": {"source": "a calculated one from the Alexandria database", "space_group": "Pmmn", "origin_choice": 2, "cell": {"a": 7.578, "b": 7.59, "c": 7.378}, "sites": [["Ag", "2a", 0.25, 0.25, 0.1804], ["Os", "2b", 0.25, 0.75, 0.9823], ["Cl", "4e", 0.25, 0.1177, 0.5445], ["F", "4e", 0.25, 0.0034, 0.9786], ["F", "4f", 0.5712, 0.25, 0.2054], ["F", "4f", 0.5718, 0.25, 0.8372]]}}, "notes_on_the_results": {"notes": ["DFT reaches this structure both by itself and after a learned potential has taken the relaxation's first steps. No distortion of lower symmetry was looked for, except any that an order of spins or orbitals brings, so the crystal may be unstable against one.", "Another state ties with parallel spins, which are shown by convention.", "The crystal's relaxation began in space group Pmmn with 20 atoms in the primitive cell, and ended within 0.03 Å of the higher symmetry of space group Cmmm.", "Through its 6 F, Ag shares edges with 2 Os, and corners with 2 Os. Through its 6 F, Os shares edges with 2 Ag, and corners with 2 Ag. That count leaves out Cl.", "The strongest bonds, judged by their lengths, form layers and separate Cl₂ groups, and the shortest contact between those is Cl–F at 3.08 Å.", "The magnetic order is undecided, since the lowest states are too close to rank with confidence.", "The gap depends on the order: in r²SCAN+rVV10 and on the same k-points, another state, with opposed spins and no net moment, has a gap that is 0.06 eV wider.", "The band gap runs from the top of the valence bands at a point near k = (0, 0.49, 0.5) in the majority spin to the bottom of the conduction bands at the zone-boundary point k = (0, 1, 0) in the other. The least direct gap within one spin lies at the zone-boundary point k = (0.5, 0.5, 0). Here k is in the reciprocal axes of the conventional cell."]}, "run_times": {"relaxation_and_ground_state": ["The learned potential PET-MAD, first guess at the structure, which DFT may not use (20 atoms): 13 s on 4 vCPUs (Intel Xeon).", "r²SCAN+rVV10 single point, 13 runs (spin-polarised): from 9 s (20 atoms, 36 k-points) to 39 s (40 atoms, 36 k-points, light settings) on 16 vCPUs (Intel Xeon), summing to 4.3 min.", "r²SCAN+rVV10 single point, 5 runs (20 atoms): from 8 s (24 k-points, light settings) to 24 s (32 k-points, spin-polarised, light settings) on 4 vCPUs, summing to 89 s.", "r²SCAN+rVV10 relaxation, 10 runs (spin-polarised): from 11 s (20 atoms, 16 k-points, 2 steps) to 2.4 min (40 atoms, 18 k-points, 16 steps) on 16 vCPUs (Intel Xeon), summing to 7.7 min.", "r²SCAN+rVV10 single point with band energies, 2 runs (10 atoms, 200 k-points, spin-polarised): 10 s (bands at 40 k-points) and 16 s (bands at 74 k-points) on 16 vCPUs (Intel Xeon).", "r²SCAN+rVV10 single point with band energies (10 atoms, 32 k-points, bands at 16 k-points, spin-polarised): 19 s on 4 vCPUs (Intel Xeon).", "r²SCAN+rVV10+SOC single point with band energies, 2 runs (10 atoms, 32 k-points): 17 s (bands at 16 k-points) and 18 s (with a search for the band edges over many further k-points) on 16 vCPUs (Intel Xeon).", "Together these used 3.6 vCPU-hours."]}}